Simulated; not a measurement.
{"formula": "ZnIn2S4", "space_group": "I-42m", "property": "band gap under pressure", "method": {"name": "r²SCAN, from cells of slightly less and more volume with the shape and atoms relaxed, at 0 K", "program": "dft", "known_error": "In our tests of r²SCAN on nine mostly stiff crystals without moments, the gap's dE/d ln V was on average 1.0 eV from the measured one and its dE/dP 7 meV per GPa, though a soft crystal's error per GPa can be many times that."}, "notes": ["The remaining notes are on the crystal's structure and ground state.", "The gap in r²SCAN is typically 20 to 30% too narrow, by our tests."], "caution": "The crystal's structure or ground state is in some doubt; see the notes after the results.", "structure": {"cell": {"a": 5.593, "c": 10.892}, "sites": [["Zn", "2a", 0, 0, 0], ["In", "4d", 0, 0.5, 0.25], ["S", "8i", 0.2479, 0.2479, 0.3873]], "relaxed_in": "r²SCAN", "starting_structure": "a calculated one from the Open Quantum Materials Database"}, "values": {"gap_slope_with_pressure_meV_per_GPa": 50.6, "gap_slope_with_log_volume_eV": -1.99, "least_direct_gap_slope_with_log_volume_eV": -1.99, "hydrostatic_bulk_modulus_GPa": 39.4}, "ground_state": {"method": "r²SCAN", "program": "dft", "energy_above_hull_meV_per_atom": 11, "band_gap_eV": 1.95, "magnetic_order": "none"}, "notes_on_the_results": {"notes": ["With 2% less and more volume (steps of 0.02 in ln V), and the shape and atoms relaxed, the pressure changes by +0.82 and −0.75 GPa, which is a bulk modulus of 39.4 GPa. Each 1% of volume changes a by 0.31% and c by 0.37%.", "The r²SCAN gap changes by +38 meV when squeezed and by −42 meV when stretched, so dE/d ln V is −1.99 eV and dE/dP is 50.6 meV per GPa.", "The gap stays direct, so the least direct gap has nearly the same slope.", "The remaining notes are on the crystal's structure and ground state.", "Another structure of this formula, one from the Materials Project in space group Fd-3m, lies 11 meV per atom below the crystal."]}, "run_times": {"this_property": ["r²SCAN relaxation in a fixed cell, 5 runs (7 atoms, 245 k-points): from 16 s (1 step) to 28 s (4 steps) on 4 vCPUs (Intel Xeon), summing to 1.8 min.", "r²SCAN single point with band energies, 3 runs (7 atoms, 75 k-points): from 13 s (bands at 40 k-points) to 13 s (bands at 37 k-points) on 4 vCPUs (Intel Xeon), summing to 39 s.", "Together these used 9.8 vCPU-minutes."]}}